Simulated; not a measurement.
{"formula": "Bi2O2(SeO4)", "space_group": "Ccce", "property": "point defect", "of": {"defect": "interstitial H"}, "method": {"name": "HSE06 supercell at one k-point, with the atoms held where r²SCAN left them after a search in PBEsol, and corrected for its size", "program": "VASP 6.6.1, with our DFT code for the band gap and the permittivities, and pydefect 0.10.1 for the correction", "known_error": "Hydrogen's levels were 0.09 eV from measured ones on average in eight semiconductors, though in wide gaps it came out deep where a shallow state is also seen."}, "notes": ["Charges from +1 to −1 were calculated, in a supercell of 72 atoms whose images lie 10.0 Å apart. There, at one mean-value k-point, away from Γ, VASP relaxed twelve defect structures with PBEsol, and then, with r²SCAN, the best at each charge that the defect held. A relaxation stops, often at its first step in the second functional, once it is predicted to gain under 4 meV more in the first or 8 meV in the second, and that gain is counted. One that runs out of steps may have up to 50 meV left. The size correction (after Kumagai and Oba) uses a static permittivity of 23 to 63 by axis.", "Only its likeliest places were calculated, so a lower one may have been missed. Only the nearest neighbours are listed, so longer bonds may be left out.", "In such a compound of Bi, HSE06's gap may be too wide as well as too narrow, and the levels' depths err with it.", "The remaining notes are on the crystal's structure and ground state.", "With spin–orbit coupling a gap in r²SCAN is usually too narrow, so it needn't be nearer the real one than the gap without."], "structure": {"origin_choice": 2, "cell": {"a": 5.727, "b": 15.221, "c": 5.746}, "sites": [["Bi", "8f", 0, 0.5788, 0.25], ["Se", "4a", 0, 0.25, 0.25], ["O", "8h", 0.25, 0, 0.0116], ["O", "16i", 0.1569, 0.1803, 0.4063]], "relaxed_in": "r²SCAN", "starting_structure": "a guess, made by putting other elements into another crystal's structure, and relaxing or resizing it with learned potentials"}, "values": {"host_band_gap_eV": 3.53, "stable_charges": [1, -1], "transition_levels": [{"charges": "+1/-1", "above_valence_band_eV": 2.4, "below_conduction_band_eV": 1.13}]}, "ground_state": {"method": "r²SCAN", "program": "our DFT code", "energy_above_hull_meV_per_atom": 9, "magnetic_order": "none"}, "notes_on_the_results": {"notes": ["VASP then ran HSE06 on five of the defect's structures and on the perfect cell, with the atoms held. Those are the states that were stable in r²SCAN or might become so, and the hybrid hasn't tested any other charge. The valence-band top is the perfect cell's highest level, moved by r²SCAN's step from its k-point to the true top, and the gap of 3.5 eV is HSE06's by our DFT code. These values leave out spin–orbit coupling, which narrows the ground state's gap by 0.48 eV.", "As the Fermi level rises through the gap, the defect's charge goes from +1 to −1. (+1/−1) lies 2.40 eV above the valence-band top and 1.13 eV below the conduction-band bottom. It takes more than one electron at once (negative U), and there the charge 0 lies 0.61 eV higher.", "Counting from the valence-band top, the study from r²SCAN's energies, in the same gap, has (+1/−1) at 2.32 eV.", "At a charge of +1, it has 2 O at 1.17 to 1.20 Å. At a charge of −1, it has 1 O at 1.03 Å.", "In r²SCAN the lowest state at a charge of −1 came from the proton's own structure, and lies 2.17 eV below the best from the other starting structures.", "The remaining notes are on the crystal's structure and ground state.", "Without spin–orbit coupling, a wide gap in r²SCAN of an oxide of Bi is typically within about 10% of the measured edge of absorption."]}, "run_times": {"this_property": ["Our DFT code, r²SCAN single point, 2 runs (18 atoms): 10 s (36 k-points) and 22 s (160 k-points) on 4 vCPUs (AMD EPYC).", "Our DFT code, HSE06 single point with band energies (18 atoms, 36 k-points, bands at 3 k-points): 70 s on 16 vCPUs (AMD EPYC).", "Our DFT code, r²SCAN single point with band energies (18 atoms, 72 k-points, bands at 4 k-points): 17 s on 4 vCPUs (AMD EPYC).", "Our DFT code, r²SCAN DFPT Γ-point phonons, permittivity and Born charges with their ground state (18 atoms, 75 k-points, further k-points of its own for the field's response): 56 s on 16 vCPUs (AMD EPYC).", "pydefect, finite-size charge corrections, 19 runs: 2 to 3 s each on 4 vCPUs (AMD EPYC), summing to 41 s.", "Its runs, timed or not, include those on the perfect crystal, and the semilocal search for the defect's structures."]}}